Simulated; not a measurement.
{"material": "3 layers of H-MoTe₂, stacked as AbA BcB AbA, in a vertical field", "series": ["3 layers of H-MoTe₂, stacked as AbA BcB AbA: the vertical field changes"], "method": "Plane-wave PAW DFT in VASP, for free-standing layers, in r²SCAN+rVV10, rev-vdW-DF2 and LDA at 380 eV and 12×12 k-points. Each method's structures were relaxed with no field or carriers, and their atoms are held, so only the electrons respond. A uniform field is applied across the layers, with a dipole correction. The stated field is the one in the vacuum, which is D/ε₀, and is positive upward. HSE06 gives single points on the r²SCAN+rVV10 structures, at 350 eV and 9×9 k-points. Levels are generalised Kohn–Sham ones, on the mesh and the lines of symmetry, or for HSE06 on its mesh and at the main method's edges and valleys. There is no spin or spin–orbit coupling. Each layer's type of structure is assumed, and it may never have been made in that form. The FFT grids are set by hand, so that compared runs share them, and VASP warns wherever one is under its accurate size.", "definitions": "A stacking's letters are its planes' sites from the bottom, with capitals for the anions and a space between layers. The potential's step is the electrostatic potential in the vacuum above less that below, and so is positive where the dipole points up. Here the applied field's own drop is taken out, so the step has the layers' own dipole and the induced one. The screened thickness is the step's slope against the field, which for a uniform slab is its thickness times 1 − 1/ε. A gap is null where it wasn't calculated, or where the vacuum's own levels come near the conduction edge. Each list runs over the stated points.", "known_errors": ["The response to a field wasn't checked against measurements. With no field, r²SCAN+rVV10's steps are 10% off measured ones in bilayers and 20% in thicker stacks, for BN and dichalcogenides. It puts MoS₂'s above those of WS₂, MoSe₂ and WSe₂, where the one study of all four puts it lowest.", "With the atoms held, the lattice's own response is missing.", "Band edges and gaps weren't checked against measurements. These methods' gaps, HSE06's included, are usually under a free layer's quasiparticle gap."], "fields_V_per_nm": [-2, -1, -0.4, 0, 0.4, 1, 2], "stack": {"potential's_step_mV": {"r²SCAN+rVV10": [-3777.2, -1888.2, -755.4, 0.0, 755.4, 1888.2, 3777.8], "rev-vdW-DF2": [-3838.6, -1918.9, -767.7, 0.0, 767.7, 1918.9, 3836.8], "LDA": [-3795.5, -1898.9, -759.7, 0.0, 759.7, 1898.9, 3798.0], "HSE06": [-3747.2, null, null, 0.0, null, null, 3747.2]}, "screened_thickness_A": {"r²SCAN+rVV10": 18.89, "rev-vdW-DF2": 19.19, "LDA": 18.98, "HSE06": 18.74}, "gap_eV": {"r²SCAN+rVV10": [0.852, 1.006, 1.066, 1.087, 1.066, 1.006, 0.853], "rev-vdW-DF2": [0.824, 0.876, 0.892, 0.896, 0.892, 0.876, 0.824], "LDA": [0.796, 0.836, 0.848, 0.851, 0.848, 0.836, 0.796], "HSE06": [1.162, null, null, 1.427, null, null, 1.162]}}, "r²SCAN+rVV10_structure_of_the_stack": {"cell_A": [[3.0624, -1.7681, 0.0], [3.0624, 1.7681, 0.0], [0.0, 0.0, 32.0]], "fractional_positions": {"Te": "0.0000 0.0000 0.2199; 0.0000 0.0000 0.3323; 0.3333 0.3333 0.4438; 0.3333 0.3333 0.5562; 0.0000 0.0000 0.6677; 0.0000 0.0000 0.7801", "Mo": "0.3333 0.3333 0.2760; 0.6667 0.6667 0.5000; 0.3333 0.3333 0.7240"}}, "run_times": ["r²SCAN+rVV10 relaxation in VASP, 2 runs (3 atoms): 48 to 109 s each on 8 vCPUs (AMD EPYC, Intel Xeon).", "r²SCAN+rVV10 relaxation in VASP (9 atoms): 759 s on 16 vCPUs (AMD EPYC).", "r²SCAN+rVV10 single point and bands in a field in VASP, 6 runs (9 atoms): 159 to 1,092 s each on 16 vCPUs (AMD EPYC, Intel Xeon).", "r²SCAN+rVV10 single point and bands in VASP (9 atoms): 289 s on 16 vCPUs (AMD EPYC).", "rev-vdW-DF2 relaxation in VASP, 2 runs (3 to 9 atoms): 74 to 292 s each on 8 vCPUs (AMD EPYC).", "rev-vdW-DF2 single point and bands in a field in VASP, 6 runs (9 atoms): 88 to 976 s each on 16 vCPUs (AMD EPYC).", "rev-vdW-DF2 single point and bands in VASP (9 atoms): 99 s on 16 vCPUs (AMD EPYC).", "LDA relaxation in VASP, 2 runs (3 to 9 atoms): 40 to 226 s each on 8 vCPUs (AMD EPYC).", "LDA single point and bands in a field in VASP, 6 runs (9 atoms): 76 to 328 s each on 16 vCPUs (AMD EPYC, Intel Xeon).", "LDA single point and bands in VASP (9 atoms): 94 s on 16 vCPUs (AMD EPYC).", "HSE06-D3(BJ) single point in VASP, 3 runs (9 atoms): 2,701 to 2,928 s each on 32 vCPUs (AMD EPYC)."]}